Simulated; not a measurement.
{"formula": "CaP3", "space_group": "P-1", "property": "surface energy and work function", "of": {"face": "(0 0 1)", "terminations": ["Ca, with P at 0.20 Å beneath it as cut", "P, with 2 P at 0.51 Å beneath it as cut"]}, "method": {"name": "r²SCAN on a slab", "program": "dft", "known_error": "In our r²SCAN tests, work functions were 0.2 eV too low on average and up to 0.7 (37 faces of 16 crystals), and five elements' mean surface energies within 21% of measurement; compounds' are untested."}, "notes": ["The surface stress is rough: in our test on one face of a metal, it went from 0.8 to 1.9 N/m with the mesh and the thickness.", "The cut breaks 13.1 Ca–P (2.93 to 3.07 Å) and 3.3 P–P (2.20 Å) bonds per nm², for the two new faces together.", "The slab's two sides differ, so its energy and stress are their means, and any pair of numbers is in the order of the terminations.", "The slab is bare and stoichiometric. A learned potential (PET-OMat) chose its cut and starting positions, from which r²SCAN relaxed it, with its middle held. A reconstruction may have been missed, and no other thickness was tried."], "caution": "Some of these results are doubtful; see the notes after them.", "values": {"mean_surface_energy_J_per_m2": 0.79, "work_function_eV": null, "mean_tensile_surface_stress_averaged_over_directions_N_per_m": 1.0, "outer_atoms_move_out_from_slab_middle_A": [{"Ca": -0.23}, {"P": -0.05}]}, "structure": {"cell": {"a": 5.592, "b": 5.658, "c": 5.682, "alpha": 69.72, "beta": 79.83, "gamma": 75.07}, "sites": [["Ca", "2i", 0.1775, 0.1404, 0.1447], ["P", "2i", 0.0993, 0.2999, 0.5967], ["P", "2i", 0.3729, 0.675, 0.8933], ["P", "2i", 0.4936, 0.3036, 0.4994]], "relaxed_in": "r²SCAN", "starting_structure": "a calculated one from the Materials Project", "slab": {"atoms": 24, "thickness_A": 15.9, "surface_cell": {"a": 5.66, "b": 5.59, "gamma": 104.9}}}, "ground_state": {"method": "r²SCAN", "program": "dft", "energy_above_hull_meV_per_atom": 0, "magnetic_order": "none"}, "notes_on_the_results": {"notes": ["The crystal has next to no gap, but the slab has one of 0.46 eV, and its Fermi level is taken at the middle of that. So its levels are unreliable, and aren't given as values.", "Another cut of this face gives 0.81 J/m², as the mean of its two sides.", "The remaining notes are on the crystal's structure and ground state.", "The ground state's bands, in r²SCAN, touch or overlap only slightly, and that functional can close a real gap."]}, "run_times": {"this_property": ["The learned potential PET-OMat, first guess at the structure, which DFT may not use (8 atoms): 17 s on 4 vCPUs (AMD EPYC).", "The learned potential PET-OMat, screening and relaxations of candidate slabs, 3 runs (at most 128 atoms): from 47 s (1 face) to 3.6 min (15 faces) on 16 vCPUs (AMD EPYC), summing to 5.2 min.", "r²SCAN relaxation in a fixed cell, 5 runs (cell with vacuum): from 33 s (24 atoms, 49 k-points, 7 steps) to 92 s (48 atoms, 24 k-points, 7 steps) on 16 vCPUs (AMD EPYC), summing to 4.3 min.", "r²SCAN single point, 9 runs: from 21 s (8 atoms, 1,300 k-points) to 90 s (48 atoms, 54 k-points, cell with vacuum) on 16 vCPUs (AMD EPYC), summing to 6.3 min.", "r²SCAN single point with band energies, 4 runs (24 atoms, 100 k-points, bands at 38 k-points, cell with vacuum): 47 to 68 s each on 16 vCPUs (AMD EPYC), summing to 4.1 min.", "Together these used 5.3 vCPU-hours.", "These runs were for 5 cuts of its faces together."]}}